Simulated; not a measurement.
{"formula": "CaPtAs", "space_group": "P-6m2", "property": "Bader charges", "method": {"name": "r²SCAN, with Bader's analysis of the density", "program": "our DFT code", "known_error": "In our tests on over 100 crystals, our DFT code's and VASP's mean charges of an element differed by 0.01 e in the median, and by about 0.3 e at most, in perchlorates, where our DFT code's match a calculation with all the electrons."}, "notes": ["A Bader charge is not an oxidation state: in a salt it's usually smaller, and in an alloy it also counts how the atoms share the space.", "Our own script averages the atoms' charges, and gives any maximum of the density on a bond between two like atoms of a non-metal or metalloid to those atoms.", "Electrons between the atoms, as in an electride, count as an atom's unless the density has a maximum there.", "The values leave out spin–orbit coupling."], "structure": {"cell": {"a": 4.216, "c": 12.493}, "sites": [["Ca", "1a", 0, 0, 0], ["Ca", "2g", 0, 0, 0.3331], ["Pt", "1d", "1/3", "2/3", 0.5], ["Pt", "2i", "2/3", "1/3", 0.1673], ["As", "1f", "2/3", "1/3", 0.5], ["As", "2h", "1/3", "2/3", 0.1632]], "relaxed_in": "r²SCAN", "starting_structure": "a calculated one from the Alexandria database"}, "values": {"mean_charges_e": {"Ca": 1.47, "Pt": -1.01, "As": -0.47}, "mean_basin_volumes_Å3": {"Ca": 13.5, "Pt": 27.2, "As": 23.3}}, "ground_state": {"method": "r²SCAN", "program": "our DFT code", "energy_above_hull_meV_per_atom": 19, "magnetic_order": "none"}, "notes_on_the_results": {"notes": ["The remaining notes are on the crystal's structure and ground state.", "The crystal lies 19 meV per atom above another structure of this formula, one from Alexandria in space group I4_1md."]}, "run_times": {"this_property": ["Our DFT code, r²SCAN single point with Bader charges (9 atoms, 576 k-points): 65 s on 4 vCPUs (Intel Xeon)."]}}